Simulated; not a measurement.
{"formula": "Sr5W3O14", "space_group": "Cc", "property": "Bader charges", "method": {"name": "r²SCAN, with Bader's analysis of the density", "program": "our DFT code", "known_error": "In our tests on over 100 crystals, our DFT code's and VASP's mean charges of an element differed by 0.01 e in the median, and by about 0.3 e at most, in perchlorates, where our DFT code's match a calculation with all the electrons."}, "notes": ["Sites are numbered by element in the order of the structure's list, and are given only where an element's atoms differ by 0.05 e or more.", "A Bader charge is not an oxidation state: in a salt it's usually smaller, and in an alloy it also counts how the atoms share the space.", "Our own script averages the atoms' charges, and gives any maximum of the density on a bond between two like atoms of a non-metal or metalloid to those atoms.", "The values leave out spin–orbit coupling.", "The remaining notes are on the crystal's structure and ground state.", "The crystal's structure is within 0.1 Å of space group Aea2.", "The gap in r²SCAN is typically 20 to 30% too narrow, by our tests."], "structure": {"cell": {"a": 10.821, "b": 10.727, "c": 10.876, "beta": 89.99}, "sites": [["Sr", "4a", 0, 0.0003, 0], ["Sr", "4a", -0.0001, 0.5004, 0.0533], ["Sr", "4a", 0.0041, 0.2516, 0.278], ["Sr", "4a", 0.2417, 0.2637, 0.5362], ["Sr", "4a", 0.241, 0.2364, 0.0174], ["W", "4a", 0.2428, 0.4916, 0.7743], ["W", "4a", 0.2428, 0.0086, 0.779], ["W", "4a", 0.484, 0.25, 0.2766], ["O", "4a", 0.0111, 0.2049, 0.6122], ["O", "4a", 0.011, 0.2952, 0.941], ["O", "4a", 0.1266, 0.1275, 0.8214], ["O", "4a", 0.1267, 0.3724, 0.7321], ["O", "4a", 0.1522, 0.431, 0.4026], ["O", "4a", 0.1528, 0.0682, 0.1505], ["O", "4a", 0.1703, 0.3878, 0.168], ["O", "4a", 0.1709, 0.1121, 0.3854], ["O", "4a", 0.336, 0.39, 0.8854], ["O", "4a", 0.3364, 0.1103, 0.6681], ["O", "4a", 0.3531, 0.4316, 0.6521], ["O", "4a", 0.3535, 0.0695, 0.9011], ["O", "4a", 0.3748, 0.1286, 0.2324], ["O", "4a", 0.3746, 0.3712, 0.3209]], "relaxed_in": "r²SCAN", "starting_structure": "a calculated one from the Materials Project"}, "values": {"mean_charges_e": {"Sr": 1.64, "W": 3.15, "O": -1.26}, "charges_of_unlike_sites_e": {"O1": -1.24, "O2": -1.24, "O3": -1.23, "O4": -1.23, "O5": -1.28, "O6": -1.27, "O7": -1.29, "O8": -1.29, "O9": -1.3, "O10": -1.3, "O11": -1.28, "O12": -1.29, "O13": -1.2, "O14": -1.2}, "mean_basin_volumes_Å3": {"Sr": 16.8, "W": 8.8, "O": 14.7}}, "ground_state": {"method": "r²SCAN", "program": "our DFT code", "energy_above_hull_meV_per_atom": 65, "magnetic_order": "none"}, "run_times": {"this_property": ["Our DFT code, r²SCAN single point with Bader charges (44 atoms, 72 k-points): 64 s on 16 vCPUs (AMD EPYC)."]}}